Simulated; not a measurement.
{"formula": "MgHgZn2Se4", "space_group": "I-42m", "property": "quasiparticle band gap", "method": {"name": "G₀W₀ from r²SCAN, without phonons or spin–orbit coupling, but for the values that name the coupling", "program": "dft", "known_error": "In our tests on 16 semiconductors with heavy atoms, none an oxide, G₀W₀ from r²SCAN missed the measured band gap by 0.2 eV on average without spin–orbit coupling, and by 0.13 with it."}, "notes": ["For the gap with spin–orbit coupling, each band edge is moved as the coupling moves it in r²SCAN.", "The DFT code gives the quasiparticle levels, and our own scripts extrapolate them in plane waves and k-points and interpolate them onto a denser mesh of k-points."], "structure": {"cell": {"a": 5.789, "c": 11.845}, "sites": [["Mg", "2a", 0, 0, 0], ["Hg", "2b", 0, 0, 0.5], ["Zn", "4d", 0, 0.5, 0.25], ["Se", "8i", 0.2421, 0.2421, 0.1352]], "relaxed_in": "r²SCAN+rVV10", "starting_structure": "a calculated one from the Alexandria database"}, "values": {"band_gap_eV": 2.27, "gap_type": "direct", "valence_top_at": "Γ", "conduction_bottom_at": "Γ", "least_direct_gap_eV": 2.27, "numerical_error_eV": 0.06, "quasiparticle_weight_at_valence_top": 0.77, "quasiparticle_weight_at_conduction_bottom": 0.8, "gap_between_the_same_states_in_r²SCAN_eV": 1.49, "gap_between_the_same_states_with_bare_exchange_eV": 7.4, "band_gap_with_spin_orbit_eV": 2.16, "least_direct_gap_with_spin_orbit_eV": 2.16}, "ground_state": {"method": "r²SCAN+rVV10", "program": "dft", "energy_above_hull_meV_per_atom": 29, "band_gap_eV": 1.45, "band_gap_with_spin_orbit_eV": 1.34, "magnetic_order": "none"}, "notes_on_the_results": {"notes": ["G₀W₀ starts from r²SCAN without rVV10, whose gap on this structure is 1.49 eV.", "On 64 k-points, with the screening and the empty bands cut off at 100 eV, G₀W₀'s gap is an unconverged 2.21 eV. Extrapolating the mesh, from 32 and 64 points, changes that by +0.02 eV. Extrapolating the basis, by runs with harder PAW files and cutoffs of up to 260 eV on a coarser mesh, and by a remainder that is fitted to higher cutoffs in small cells, changes it by +0.04 eV. The numerical error is about ±0.06 eV, mostly from the basis."]}, "run_times": {"this_property": ["G₀W₀@r²SCAN quasiparticle energies with their ground state, 5 runs (8 atoms): from 8 s (4 k-points, 510 bands, 100 eV screening cutoff) to 61 s (4 k-points, 1,956 bands, 260 eV screening cutoff) on 4 vCPUs (AMD EPYC), summing to 2.4 min.", "G₀W₀@r²SCAN quasiparticle energies with their ground state (8 atoms, 4×4×4 k-mesh, 510 bands, 100 eV screening cutoff): 27 s on 16 vCPUs (AMD EPYC).", "r²SCAN+rVV10 single point with band energies (8 atoms, 75 k-points, bands at 10 k-points): 6 s on 4 vCPUs (Intel Xeon 6975P-C).", "r²SCAN single point, 2 runs (8 atoms): 5 s (75 k-points) and 17 s (200 k-points) on 4 vCPUs (AMD EPYC).", "r²SCAN single point with band energies, 2 runs (8 atoms, 75 k-points): 11 s (bands at 3 k-points) and 13 s (bands at 49 k-points) on 4 vCPUs (AMD EPYC).", "r²SCAN+SOC single point with band energies (8 atoms, 75 k-points, with a search for the band edges over many further k-points): 45 s on 4 vCPUs (Intel Xeon 6975P-C).", "Together these used 23 vCPU-minutes."]}}